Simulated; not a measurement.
{"formula": "CsGdS4", "space_group": "P4/nbm", "property": "relaxed structure and formation energy", "method": {"name": "r²SCAN+rVV10", "program": "dft"}, "notes": ["A learned potential took the relaxation's first steps, and DFT finished it. No distortion of lower symmetry was looked for, except any that an order of spins or orbitals brings, so the crystal may be unstable against one.", "The hull is built from a list of measured and predicted phases of these elements, in the same method. Most of those were relaxed by a learned potential and then loosely by DFT, which in a few left the potential's cell as it was.", "Our list of phases has no other structure of this formula, so none was compared.", "The gap in r²SCAN+rVV10 is typically 20 to 30% too narrow, by our tests.", "r²SCAN+rVV10 can choose the wrong magnetic order, or give one to a crystal that really has none."], "structure": {"origin_choice": 2, "cell": {"a": 5.98, "c": 8.596}, "sites": [["Cs", "2a", 0.25, 0.25, 0], ["Gd", "2b", 0.25, 0.25, 0.5], ["S", "8m", 0.1256, 0.8744, 0.3103]], "relaxed_in": "r²SCAN+rVV10", "before_relaxation": {"source": "a calculated one, made by putting other elements into a structure from the Materials Project or the Crystallography Open Database and relaxing it with the learned potential PET-OMat", "space_group": "P4/nbm", "origin_choice": 2, "cell": {"a": 6.036, "c": 8.693}, "sites": [["Cs", "2a", 0.25, 0.25, 0], ["Gd", "2b", 0.25, 0.25, 0.5], ["S", "8m", 0.1261, 0.8739, 0.3122]]}}, "values": {"formation_energy_eV_per_atom": -1.455, "energy_above_hull_meV_per_atom": 6, "cohesive_energy_eV_per_atom": 4.35, "band_gap_eV": 1.43, "gap_is_direct": false, "least_direct_gap_eV": 1.72, "density_g_per_cm3": 4.52, "volume_Å3_per_atom": 25.61, "magnetic_order": "antiferromagnetic", "kind_of_order_is_decided_in_this_method": true, "net_moment_μB_per_formula_unit": 0.0, "dimensions_of_bonding": 3, "is_polar": false, "nearest_neighbours_Å": {"S–S": 2.1, "Gd–S": 2.87, "Cs–S": 3.57}, "neighbours": {"Cs": "8 S at 3.57 Å", "Gd": "8 S at 2.87 Å [GdS₈ square antiprism]", "S": "1 S at 2.10 Å, 2 Gd at 2.87 Å and 2 Cs at 3.57 Å"}, "lowest_mixture_of_other_formulas": [{"formula": "Cs2S5", "space_group": "P2_12_12_1", "share_of_atoms": 0.486, "formation_energy_eV_per_atom": -0.779, "structure_is_from": "the Materials Project"}, {"formula": "Gd10S19", "space_group": "P4_2/n", "share_of_atoms": 0.403, "formation_energy_eV_per_atom": -2.096, "structure_is_from": "the Materials Project"}, {"formula": "CsGdS2", "space_group": "R-3m", "share_of_atoms": 0.111, "formation_energy_eV_per_atom": -2.136, "structure_is_from": "the Materials Project"}], "energy_above_that_mixture_meV_per_atom": 6}, "notes_on_the_results": {"notes": ["Through its 8 S, Gd shares edges with 4 Gd. That count leaves out Cs.", "The formation energy is relative to bcc Cs, ferromagnetic hcp Gd and orthorhombic S₈.", "The relaxed crystal is itself among the listed phases, one built by analogy with a form of CsGdTe₄.", "The band gap is indirect, from Γ to a point near k = (0.29, 0.29, 0). The least direct gap lies at Γ. Here k is in the reciprocal axes of the conventional cell."], "on_the_method": {"known_error": "On compounds with a large volume per atom in our tests, it missed measured formation enthalpies by 0.06 eV per atom and volumes by 1.7% on average. Its competing phases and elements may have used any of our builds. Put on one zero, their energies agreed within 0.13 meV per atom in nine of ten, but about one magnetic run in fifty ended in another state."}}, "run_times": {"relaxation_and_ground_state": ["r²SCAN+rVV10 single point, 8 runs (spin-polarised): from 11 s (12 atoms, 36 k-points, light settings) to 22 s (24 atoms, 16 k-points, light settings) on 4 vCPUs (Intel Xeon), summing to 2.1 min.", "r²SCAN+rVV10 single point, 4 runs (spin-polarised): from 6 s (12 atoms, 150 k-points) to 18 s (24 atoms, 16 k-points, light settings) on 16 vCPUs, summing to 50 s.", "r²SCAN+rVV10 relaxation (12 atoms, 36 k-points, spin-polarised, 5 steps): 6 s on 16 vCPUs (AMD EPYC).", "r²SCAN+rVV10 single point with band energies, 2 runs (12 atoms, 150 k-points, spin-polarised): 14 s (bands at 65 k-points) and 16 s (bands at 17 k-points) on 16 vCPUs.", "Together these used 32 vCPU-minutes."]}}